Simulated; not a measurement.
{"formula": "Pd14AgGe", "space_group": "Amm2", "property": "Bader charges", "method": {"name": "r²SCAN, with Bader's analysis of the density", "program": "our DFT code", "known_error": "In our tests on over 100 crystals, our DFT code's and VASP's mean charges of an element differed by 0.01 e in the median, and by about 0.3 e at most, in perchlorates, where our DFT code's match a calculation with all the electrons."}, "notes": ["Sites are numbered by element in the order of the structure's list, and are given only where an element's atoms differ by 0.05 e or more.", "A Bader charge is not an oxidation state: in a salt it's usually smaller, and in an alloy it also counts how the atoms share the space.", "Our own script averages the atoms' charges, and gives any maximum of the density on a bond between two like atoms of a non-metal or metalloid to those atoms.", "Electrons between the atoms, as in an electride, count as an atom's unless the density has a maximum there."], "caution": "The crystal's structure or ground state is in some doubt; see the notes after the results.", "values": {"mean_charges_e": {"Pd": -0.04, "Ag": 0.14, "Ge": 0.47}, "charges_of_unlike_sites_e": {"Pd1": -0.01, "Pd2": -0.02, "Pd3": -0.03, "Pd4": -0.04, "Pd5": -0.01, "Pd6": -0.1, "Pd7": -0.06}, "mean_basin_volumes_Å3": {"Pd": 15.2, "Ag": 14.5, "Ge": 13.7}}, "structure": {"cell": {"a": 9.052, "b": 5.597, "c": 9.503}, "sites": [["Pd", "2a", 0, 0, 0], ["Pd", "2a", 0, 0, 0.4995], ["Pd", "4c", 0.2465, 0, 0.1703], ["Pd", "4c", 0.2526, 0, 0.6705], ["Pd", "4d", 0, 0.2488, 0.7505], ["Pd", "4e", 0.5, 0.2493, 0.0931], ["Pd", "8f", 0.2542, 0.2456, 0.9194], ["Ag", "2b", 0.5, 0, 0.3408], ["Ge", "2b", 0.5, 0, 0.8453]], "relaxed_in": "r²SCAN", "starting_structure": "a calculated one from the Alexandria database"}, "ground_state": {"method": "r²SCAN", "program": "our DFT code", "energy_above_hull_meV_per_atom": 56, "magnetic_order": "ferromagnetic", "kind_of_order_is_decided_in_this_method": false}, "notes_on_the_results": {"notes": ["The remaining notes are on the crystal's structure and ground state.", "The magnetic order is undecided, since the lowest states are too close to rank with confidence. DFT often gives a metal weak moments that the real one lacks, so this one's may not be real."]}, "run_times": {"this_property": ["Our DFT code, r²SCAN single point with Bader charges (16 atoms, 960 k-points, spin-polarised): 7.6 min on 16 vCPUs (Intel Xeon)."]}}